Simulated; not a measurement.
{"material": "anatase TiO₂ with 1 Ge for Ti in 16 formula units, stress-free", "wanted": "its permittivity, soft modes and gap, as a capacitor's dielectric", "series": ["anatase TiO₂ with 1 M for Ti in 16 formula units, stress-free: M changes", "anatase TiO₂ with n times 1 Ge for Ti, in the lowest arrangement found, stress-free: the share changes", "anatase TiO₂ with n times 1 Ge for Ti, with its cations in a quasi-random order, stress-free: the share changes"], "method": "Plane-wave PAW DFT in VASP 6.6.1 (a patched build, r10), at 0 K and without spin, in a neutral periodic cell, Ti₁₅GeO₃₂. It has a cutoff of 600 eV, mostly the GW potentials, a correction for Pulay stress, and 4 k-points, moved a quarter of a step off Γ. The learned potential PET-MAD searched for distortions from 34 shaken starts, and PBEsol relaxed its lowest minimum. Each functional relaxed the atoms and the lattice itself, and went on downhill wherever a vibration at Γ was unstable, alone or with a strain, whose stiffness was taken from the learned potential. So only distortions with this cell's period were tried. Force constants are by central differences: along all 141 directions in PBEsol, and along the soft and polar ones (22 in r²SCAN+rVV10 and 22 in the LDA) in the others, with PBEsol's between the rest. Optical permittivities and Born charges are by perturbation theory, which VASP doesn't have for meta-GGAs. So each permittivity that is labelled r²SCAN+rVV10 has that functional's structure and forces, but PBEsol's optical part and Born charges on that structure. For fields of 1 MV/cm, the atoms are relaxed at fixed strain under the field's forces on their zero-field Born charges, with the symmetry that the field leaves. Gaps are on a finer mesh through Γ. A hybrid's is for the r²SCAN+rVV10 structure, as PBEsol's gap there plus the hybrid's change from it on a coarse mesh. The dielectric-dependent hybrid is PBE0 with its share of exact exchange set to 1 over PBEsol's mean optical permittivity there. In r²SCAN+rVV10 the force on an atom of Ge has a numerical ripple as it crosses the real-space grid. That was measured by sliding the whole crystal rigidly, at one k-point, and taken off the force constants, though some of it remains in the structure and in the values in a field. ", "definitions": "Permittivities are relative and at fixed strain, for one domain with classical ions at 0 K, and have no part from moving walls, hopping defects or carriers. a, b and c are the conventional axes of the ideal anatase structure, as this cell deforms them. Where it shears them, values along a, b and c are along the three perpendicular directions that lie nearest to them. A mean is a third of the trace. A numerical range is for every force constant being 0.1 eV/Å² stiffer or softer, and a permittivity is given as over a value where a direction that carries a dipole is too flat to resolve. The permittivity between two fields is the change in electric displacement over the change in field, each applied to the relaxed cell. An axis's soft mode is the lowest transverse vibration that gives at least a tenth of the ions' permittivity along it, or else the one that gives most. Where several give about a tenth, a slight change in the forces can change which that is. A negative frequency is an imaginary one. A polar distortion is one that allows a polarisation which the ions on their ideal sites wouldn't, and may be only a dopant's off-centring. Shifts are from the nearest ideal sites, less the anions' mean shift. Their polarisation has no part from the electrons, and includes that of the atoms that move around a dopant or vacancy, which isn't ferroelectricity. Space groups hold within 0.012 Å, and coordinations are Hoppe's effective ones. A cell's framework is the bonds of the cations on Ti's sites, up to 1.3 times each one's mean length. The cell counts as its phase while it keeps most of the ideal framework's bonds, gains few others, and keeps roughly its shape, so it may be tilted, distorted, or rebuilt around a dopant.", "known_errors": ["Against measurements, where the first method is judged by marks that were set beforehand. In these checks alone, a cell with any polar distortion counts as having a 1/ε of 0, since none of the measured crystals is ferroelectric.", "1/ε of rutile, anatase, SnO₂ and GeO₂ at room temperature, in r²SCAN+rVV10, PBEsol and the LDA: 7 values are off by a mean 27%, 31% and 21%, or with signs −23%, −31% and −19% (mark 20%). That misses.", "1/ε of rutile, titanates and BaZrO₃ under 50 K, in r²SCAN+rVV10, PBEsol and the LDA: 6 values are off by a mean 32%, 49% and 31%, or with signs −27%, −49% and −2.7% (mark 20%). That misses.", "1/ε between undoped oxides or their axes, in r²SCAN+rVV10, PBEsol and the LDA: 20 changes are off by 23%, 24% and 26% of their mean size (mark 50%); the sign is right in 20, 20 and 20 of 20 (mark 80%). That passes. Scored again afterwards, with each polar cell's own permittivity: 20 changes are off by 24%, 26% and 26% of their mean size; the sign is right in 20, 19 and 20 of 20.", "1/ε with doping or alloying, in rutile, perovskites and MgO, where Al in rutile has only a sign, in r²SCAN+rVV10, PBEsol and the LDA: 7 changes are off by 132%, 122% and 136% of their mean size (mark 50%); the sign is right in 8, 5 and 7 of 10 (mark 80%). That misses. Scored again afterwards, with each polar cell's own permittivity: 7 changes are off by 62%, 72% and 63% of their mean size; the sign is right in 8, 6 and 7 of 10.", "SrTiO₃'s permittivity between ±1 MV/cm at room temperature, from a fit that is probably extrapolated, and which of two directions in rutile a field lowers more, in r²SCAN+rVV10, PBEsol and the LDA: 1 value is off by 39%, 54% and 17%, or with signs 39%, 54% and 17% (mark 30%); the sign is right in 1, 1 and 1 of 1 (mark 100%). That misses.", "Undoped oxides' soft modes at room temperature, in r²SCAN+rVV10, PBEsol and the LDA: 11 values are off by a mean 17%, 27% and 15%, or with signs −14%, −27% and −9% (mark 15%). That misses.", "Undoped oxides' lattice constants at room temperature, in r²SCAN+rVV10, PBEsol and the LDA: 12 values are off by a mean 0.2%, 0.3% and 1.2%, or with signs −0.2%, −0.3% and −1.2% (mark 0.5%). That passes.", "Undoped oxides' optical permittivity, which for the first method is PBEsol's on its structure, in r²SCAN+rVV10, PBEsol and the LDA: 7 values are off by a mean 15%, 16% and 15%, or with signs 15%, 16% and 15% (mark 10%). That misses.", "Undoped oxides' gaps, mostly optical ones, in HSE06, the dielectric-dependent hybrid, r²SCAN+rVV10, PBEsol and the LDA: 18 values are off by a mean 8%, 6%, 29%, 42% and 40%, or with signs −2.6%, 3.0%, −29%, −42% and −40% (mark 10%); 11 changes are off by 38%, 20%, 38%, 48% and 43% of their mean size (mark 50%); the sign is right in 10, 11, 10, 9 and 10 of 11 (mark 80%). That passes.", "A ferroelectric cell's permittivity is that of one frozen domain. So a dopant or strain that makes it more polar can lower it here, and yet raise it at room temperature, by bringing the Curie point nearer. No such permittivity has a check against measurements.", "A finer k-mesh moved a soft mode's force constant by up to 0.1 eV/Å² in rutile, anatase and SrTiO₃, which is about 3% of a permittivity of 100, and 30% of one of 1,000. Equivalent axes can differ by as much. Four cases were repeated whole on finer meshes, which moved their gaps by under 1%.", "In the first 63 repeats in Quantum ESPRESSO, with other potentials, PBEsol's 1/ε differed by a median 3%. Soft crystals differed more: KTaO₃'s permittivity was about 330 here and 2,500 there, and BaO's 109 and 75.", "A doped cell is one arrangement, and not an average over them. So the arrangement, and the cell's shape, can decide the sign of a change, and of a trend with the share.", "The learned potential slightly favours polar forms. Of the first 135 cells that were searched again from another seed, two ended lower, by 1 and 4 meV per formula unit. "], "static_permittivity_along_a_b_c": {"r²SCAN+rVV10": [49.7, 49.7, 25.8], "PBEsol": [53.7, 53.7, 27.3], "LDA": [45.9, 45.9, 25.5]}, "mean_static_permittivity": {"r²SCAN+rVV10": 41.7, "PBEsol": 44.9, "LDA": 39.1}, "optical_permittivity_along_a_b_c": {"PBEsol on the r²SCAN+rVV10 structure": [6.66, 6.66, 6.17], "PBEsol": [6.64, 6.64, 6.16], "LDA": [6.67, 6.67, 6.16]}, "along b (the most polarisable axis in PBEsol)": {"static_permittivity's_numerical_range": {"r²SCAN+rVV10": [49.1, 50.3], "PBEsol": [53.0, 54.4], "LDA": [45.4, 46.4]}, "permittivity_between_fields_of_±1_MV_per_cm": {"r²SCAN+rVV10": 49.5, "PBEsol": 53.0, "LDA": 45.6}, "polarisation_gained_in_each_field_uC_per_cm2": {"r²SCAN+rVV10": [4.29, 4.29], "PBEsol": [4.61, 4.61], "LDA": [3.95, 3.95]}, "energy_stored_in_each_field_J_per_cm3": {"r²SCAN+rVV10": [2.15, 2.15], "PBEsol": [2.29, 2.29], "LDA": [1.97, 1.97]}}, "soft_mode_along_a_b_c_per_cm": {"r²SCAN+rVV10": [253, 253, 336], "PBEsol": [228, 228, 325], "LDA": [252, 252, 343]}, "its_share_of_the_ions'_permittivity": {"r²SCAN+rVV10": [0.64, 0.64, 0.21], "PBEsol": [0.13, 0.13, 0.23], "LDA": [0.56, 0.56, 0.18]}, "the_cell's_lowest_and_highest_optical_vibration_per_cm": {"PBEsol": [70, 811]}, "gap_eV": {"r²SCAN+rVV10": 2.51, "PBEsol": 2.13, "LDA": 2.09, "HSE06": 3.68, "dielectric-dependent hybrid": 3.52}, "dielectric-dependent_hybrid's_share_of_exact_exchange": 0.154, "space_group": {"r²SCAN+rVV10": "P-4m2", "PBEsol": "P-4m2", "LDA": "P-4m2"}, "a_b_c_A": {"r²SCAN+rVV10": [3.766, 3.766, 9.533], "PBEsol": [3.762, 3.762, 9.567], "LDA": [3.733, 3.733, 9.479]}, "angles_deg": {"r²SCAN+rVV10": [90.0, 90.0, 90.0], "PBEsol": [90.0, 90.0, 90.0], "LDA": [90.0, 90.0, 90.0]}, "volume_per_formula_unit_A3": {"r²SCAN+rVV10": 33.8, "PBEsol": 33.84, "LDA": 33.03}, "mean_polar_shift_of_Ti_along_a_b_c_A": {"r²SCAN+rVV10": [0.0, 0.0, 0.0], "PBEsol": [0.0, 0.0, 0.0], "LDA": [0.0, 0.0, 0.0]}, "what_explains_them_in_r²SCAN+rVV10": {"by_element": {"Ti": {"mean_bond_A": 1.944, "shortest_bond_A": 1.918, "coordination": 6.0, "largest_shift_A": 0.04, "mean_PBEsol_born_charge_along_a_b_c_e": [6.43, 6.43, 5.66]}, "Ge": {"mean_bond_A": 1.897, "shortest_bond_A": 1.892, "coordination": 6.0, "largest_shift_A": 0.0, "mean_PBEsol_born_charge_along_a_b_c_e": [5.05, 5.05, 4.62]}, "O": {"largest_shift_A": 0.09, "mean_PBEsol_born_charge_along_a_b_c_e": [-3.17, -3.17, -2.8]}}, "framework's_bonds": {"ideal": 96, "lost": 0, "new": 0}, "valence_edge": {"over_the_mean_potential_at_the_oxygen_cores_eV": 122.39, "elements'_shares": {"O": 0.97}}, "conduction_edge": {"over_the_mean_potential_at_the_oxygen_cores_eV": 124.91, "elements'_shares": {"Ti": 0.98}}}, "changes": {"from": "anatase TiO₂, stress-free", "1000 over the mean static permittivity": {"r²SCAN+rVV10": 3.0, "PBEsol": 3.0, "LDA": 3.2, "methods_agree_on_the_sign": "yes"}, "the permittivity between fields of ±1 MV/cm along the most polarisable axis": {"r²SCAN+rVV10": -7.8, "PBEsol": -9.6, "LDA": -7.5, "methods_agree_on_the_sign": "yes"}, "the gap, in eV": {"r²SCAN+rVV10": -0.04, "PBEsol": -0.01, "LDA": -0.02, "HSE06": -0.01, "dielectric-dependent hybrid": 0.02, "methods_agree_on_the_sign": "too close to tell"}}, "r²SCAN+rVV10_structure": {"cell_A": [[7.532, 0.0, 0.0], [0.0, 7.532, 0.0], [0.0, 0.0, 9.533]], "fractional_positions": {"Ti": "0.9991 0.0000 0.9974; 0.2500 0.2509 0.5026; 0.0006 0.2494 0.2500; 0.9991 0.5000 0.0006; 0.2500 0.7491 0.5026; 0.0006 0.7506 0.2500; 0.2500 0.5000 0.7540; 0.5009 0.0000 0.9974; 0.7500 0.2509 0.4994; 0.4994 0.2494 0.2500; 0.7500 0.0000 0.7460; 0.5009 0.5000 0.0006; 0.7500 0.7491 0.4994; 0.4994 0.7506 0.2500; 0.7500 0.5000 0.7500", "Ge": "0.2500 0.0000 0.7500", "O": "0.0026 0.0000 0.2061; 0.2500 0.2475 0.7121; 0.0004 0.2507 0.4581; 0.2500 0.0000 0.9485; 0.2500 0.0000 0.5515; 0.9993 0.2496 0.0419; 0.2500 0.2474 0.2939; 0.0025 0.0000 0.7879; 0.0016 0.5000 0.2086; 0.2500 0.7525 0.7121; 0.0004 0.7493 0.4581; 0.2500 0.5000 0.9599; 0.2500 0.5000 0.5470; 0.9993 0.7504 0.0419; 0.2500 0.7526 0.2939; 0.9991 0.5000 0.7935; 0.4974 0.0000 0.2061; 0.7500 0.2509 0.7065; 0.4996 0.2507 0.4581; 0.7500 0.0000 0.9530; 0.7500 0.0000 0.5401; 0.5007 0.2496 0.0419; 0.7500 0.2484 0.2914; 0.4975 0.0000 0.7879; 0.4984 0.5000 0.2086; 0.7500 0.7491 0.7065; 0.4996 0.7493 0.4581; 0.7500 0.5000 0.9589; 0.7500 0.5000 0.5411; 0.5007 0.7504 0.0419; 0.7500 0.7516 0.2914; 0.5009 0.5000 0.7935"}}, "run_times": ["a search with the learned potential PET-MAD (48 atoms): 93 s on 16 vCPUs (Intel Xeon).", "PBEsol relaxation in VASP, 2 runs (48 atoms): 163 to 210 s each on 32 vCPUs (Intel Xeon).", "PBEsol forces on displaced atoms in VASP, 2 runs (48 atoms): 1,885 to 5,542 s each on 32 vCPUs (AMD EPYC, Intel Xeon).", "r²SCAN+rVV10 relaxation in VASP (48 atoms): 1,619 s on 32 vCPUs (AMD EPYC).", "PBEsol permittivity and Born charges by perturbation theory in VASP, 2 runs (48 atoms): 2,062 to 2,136 s each on 32 vCPUs (AMD EPYC).", "r²SCAN+rVV10 forces on displaced atoms in VASP, 3 runs (48 atoms): 1,027 to 1,642 s each on 32 vCPUs (AMD EPYC).", "r²SCAN+rVV10 forces on a crystal that slides across the grid in VASP (48 atoms): 964 s on 16 vCPUs (Intel Xeon).", "r²SCAN+rVV10 relaxation under constant forces in VASP (48 atoms): 834 s on 32 vCPUs (Intel Xeon).", "r²SCAN+rVV10 levels on a fine mesh in VASP (48 atoms): 2,098 s on 32 vCPUs (AMD EPYC).", "PBEsol relaxation under constant forces in VASP (48 atoms): 295 s on 32 vCPUs (AMD EPYC).", "PBEsol levels on a fine mesh in VASP, 2 runs (48 atoms): 1,360 to 1,645 s each on 32 vCPUs (AMD EPYC, Intel Xeon).", "LDA relaxation in VASP (48 atoms): 261 s on 32 vCPUs (Intel Xeon).", "LDA forces on displaced atoms in VASP, 2 runs (48 atoms): 212 to 825 s each on 32 vCPUs (AMD EPYC).", "LDA permittivity and Born charges by perturbation theory in VASP (48 atoms): 2,040 s on 32 vCPUs (AMD EPYC).", "LDA relaxation under constant forces in VASP (48 atoms): 188 s on 32 vCPUs (Intel Xeon).", "LDA levels on a fine mesh in VASP (48 atoms): 1,141 s on 32 vCPUs (AMD EPYC).", "HSE06 single point in VASP (48 atoms): 1,732 s on 32 vCPUs (AMD EPYC).", "dielectric-dependent hybrid single point in VASP (48 atoms): 1,269 s on 32 vCPUs (Intel Xeon)."]}